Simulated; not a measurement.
{"formula": "LaAgAl2", "space_group": "Cmcm", "property": "relaxed structure and formation energy", "method": {"name": "r²SCAN", "program": "dft", "known_error": "On alloys and other crystals with few anions or none in our tests, it missed measured formation enthalpies by 0.05 eV per atom and volumes by 1.5% on average. Its competing phases and elements may have used any of our builds. Put on one zero, their energies agreed within 0.13 meV per atom in nine of ten, but about one magnetic run in fifty ended in another state."}, "notes": ["A learned potential took the relaxation's first steps, and DFT finished it. No distortion of lower symmetry was looked for, except any that an order of spins or orbitals brings, so the crystal may be unstable against one.", "The hull is built from a list of measured and predicted phases of these elements, in the same method. Most of those were relaxed by a learned potential and then loosely by DFT, which in a few left the potential's cell as it was.", "In our tests the cohesive energies of 22 transition metals missed by 0.4 eV per atom on average, and a compound carries its elements' errors in proportion.", "The states at the Fermi level are averaged over about 0.1 eV.", "A label such as Al1 counts that element's sites, in the structure's order.", "The formation energy is relative to double hcp La, fcc Ag and fcc Al."], "values": {"formation_energy_eV_per_atom": -0.426, "energy_above_hull_meV_per_atom": 38, "cohesive_energy_eV_per_atom": 3.92, "band_gap_eV": 0.0, "states_at_fermi_level_per_eV_per_atom": 0.61, "unenhanced_sommerfeld_coefficient_mJ_per_K2_per_mol_of_atoms": 1.43, "density_g_per_cm3": 5.44, "volume_Å3_per_atom": 22.93, "magnetic_order": "none", "dimensions_of_bonding": 3, "is_polar": false, "nearest_neighbours_Å": {"Ag–Al": 2.57, "La–Ag": 3.4}, "neighbours": {"La": "4 Ag at 3.40 Å and 10 Al at 3.41 to 3.48 Å", "Ag": "5 Al (1 at 2.57, 2 at 2.63 and 2 at 2.64 Å) and 4 La at 3.40 Å", "Al1": "1 Ag at 2.57 Å, 2 Al at 2.58 Å and 6 La (4 at 3.41 and 2 at 3.43 Å)", "Al2": "4 Ag (2 at 2.63 and 2 at 2.64 Å), 4 Al at 3.15 Å and 4 La (2 at 3.47 and 2 at 3.48 Å)"}, "lowest_mixture_of_other_formulas": [{"formula": "La3Ag2Al7", "space_group": "R-3m", "share_of_atoms": 0.6, "formation_energy_eV_per_atom": -0.496, "structure_is_by_analogy": true}, {"formula": "LaAgAl", "space_group": "Imm2", "share_of_atoms": 0.2, "formation_energy_eV_per_atom": -0.439, "structure_is_by_analogy": true}, {"formula": "La2Ag5Al5", "space_group": "Pmmm", "share_of_atoms": 0.2, "formation_energy_eV_per_atom": -0.394, "structure_is_from": "Alexandria"}], "energy_above_that_mixture_meV_per_atom": 38}, "structure": {"cell": {"a": 4.46, "b": 18.472, "c": 4.453}, "sites": [["La", "4c", 0, 0.1057, 0.25], ["Ag", "4c", 0, 0.3257, 0.25], ["Al", "4c", 0, 0.4648, 0.25], ["Al", "4c", 0, 0.7505, 0.25]], "relaxed_in": "r²SCAN", "before_relaxation": {"source": "a calculated one from the Alexandria database", "space_group": "Cmcm", "cell": {"a": 4.418, "b": 18.651, "c": 4.475}, "sites": [["La", "4c", 0, 0.1061, 0.25], ["Ag", "4c", 0, 0.327, 0.25], ["Al", "4c", 0, 0.4654, 0.25], ["Al", "4c", 0, 0.7502, 0.25]]}}, "notes_on_the_results": {"notes": ["Another structure of this formula, one built by analogy with a form of PrAgAl₂, in space group R-3m, lies 21 meV per atom below the crystal. That structure has a formation energy of −0.447 eV per atom and 21.2 Å³ per atom, and is listed with 12 atoms in its primitive cell. On its own mesh of k-points, that structure's gap is zero in r²SCAN.", "No lower state came from starting with parallel or opposed spins. The first, coarse run had moments, which died in the relaxation."]}, "run_times": {"relaxation_and_ground_state": ["The learned potential PET-MAD, first guess at the structure, which DFT may not use (8 atoms): 13 s on 4 vCPUs (AMD EPYC).", "r²SCAN single point, 9 runs (8 atoms): from 8 s (216 k-points, light settings) to 27 s (216 k-points, spin-polarised, light settings) on 4 vCPUs (Intel Xeon), summing to 2.7 min.", "r²SCAN single point, 4 runs (16 atoms, spin-polarised, light settings): from 8 s (98 k-points) to 34 s (120 k-points) on 16 vCPUs, summing to 78 s.", "r²SCAN relaxation (8 atoms, 200 k-points, spin-polarised, 5 steps): 9 s on 16 vCPUs (AMD EPYC).", "r²SCAN single point with band energies (8 atoms, 280 k-points, bands at 216 k-points): 11 s on 16 vCPUs (Intel Xeon).", "Together these used 38 vCPU-minutes."]}}